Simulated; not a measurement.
{"formula": "Ta4WSe10", "space_group": "Cm", "property": "relaxed structure and formation energy", "method": {"name": "r²SCAN+rVV10", "program": "dft", "known_error": "On layered crystals in our tests, it missed measured formation enthalpies by 0.08 eV per atom and volumes by 1.9% on average. Its competing phases and elements may have used any of our builds. Put on one zero, their energies agreed within 0.13 meV per atom in nine of ten, but about one magnetic run in fifty ended in another state."}, "notes": ["A learned potential took the relaxation's first steps, and DFT finished it. No distortion of lower symmetry was looked for, except any that an order of spins or orbitals brings, so the crystal may be unstable against one.", "The values with spin–orbit coupling rest on a further run, with no atom moved and the spins started along c. All the others leave it out.", "The hull is built from a list of measured and predicted phases of these elements, in the same method. Most of those were relaxed by a learned potential and then loosely by DFT, which in a few left the potential's cell as it was.", "In our tests the cohesive energies of 22 transition metals missed by 0.4 eV per atom on average, and a compound carries its elements' errors in proportion.", "The states at the Fermi level are averaged over about 0.1 eV.", "A label such as Ta1 counts that element's sites, in the structure's order.", "The formation energy is relative to bcc Ta, bcc W and trigonal Se.", "Our list of phases has no other structure of this formula, so none was compared.", "The magnetic orders were compared without spin–orbit coupling, which is strong on Ta, and can change which is lowest.", "r²SCAN+rVV10 can give a metal moments that are too large, or that the real one lacks, and can choose the wrong order."], "caution": "Some of these results are doubtful; see the notes after them.", "structure": {"cell": {"a": 18.923, "b": 3.423, "c": 10.227, "beta": 97.46}, "sites": [["Ta", "2a", 0, 0, 0], ["Ta", "2a", 0.1912, 0, 0.6185], ["Ta", "2a", 0.3978, 0, 0.2054], ["Ta", "2a", 0.7967, 0, 0.4088], ["W", "2a", 0.5978, 0, 0.8043], ["Se", "2a", 0.0581, 0, 0.623], ["Se", "2a", 0.1974, 0, 0.8665], ["Se", "2a", 0.2617, 0, 0.2209], ["Se", "2a", 0.3994, 0, 0.4601], ["Se", "2a", 0.4632, 0, 0.8158], ["Se", "2a", 0.6007, 0, 0.0556], ["Se", "2a", 0.6618, 0, 0.4254], ["Se", "2a", 0.7964, 0, 0.6604], ["Se", "2a", 0.8632, 0, 0.0173], ["Se", "2a", 1.0004, 0, 0.2559]], "relaxed_in": "r²SCAN+rVV10", "before_relaxation": {"source": "a guess, made by putting other elements into another crystal's structure, and relaxing or resizing it with learned potentials", "space_group": "Cm", "cell": {"a": 19.381, "b": 3.441, "c": 10.446, "beta": 95.57}, "sites": [["Ta", "2a", 0, 0, 0], ["Ta", "2a", 0.1941, 0, 0.6118], ["Ta", "2a", 0.3975, 0, 0.2052], ["Ta", "2a", 0.7975, 0, 0.4054], ["W", "2a", 0.5965, 0, 0.8072], ["Se", "2a", 0.0632, 0, 0.6301], ["Se", "2a", 0.1932, 0, 0.8569], ["Se", "2a", 0.2648, 0, 0.2239], ["Se", "2a", 0.3965, 0, 0.4536], ["Se", "2a", 0.4661, 0, 0.8207], ["Se", "2a", 0.598, 0, 0.0509], ["Se", "2a", 0.6644, 0, 0.4273], ["Se", "2a", 0.7944, 0, 0.6546], ["Se", "2a", 0.8668, 0, 0.0221], ["Se", "2a", 0.9973, 0, 0.2496]]}}, "values": {"formation_energy_eV_per_atom": -0.873, "energy_above_hull_meV_per_atom": 1, "cohesive_energy_eV_per_atom": 5.46, "band_gap_eV": 0.0, "states_at_fermi_level_per_eV_per_atom": 0.2, "unenhanced_sommerfeld_coefficient_mJ_per_K2_per_mol_of_atoms": 0.47, "density_g_per_cm3": 8.58, "volume_Å3_per_atom": 21.89, "magnetic_order": "ferromagnetic", "kind_of_order_is_decided_in_this_method": false, "net_moment_μB_per_formula_unit": 1.84, "formation_energy_with_spin_orbit_eV_per_atom": -0.868, "band_gap_with_spin_orbit_eV": 0.0, "states_at_fermi_level_with_spin_orbit_per_eV_per_atom": 0.24, "dimensions_of_bonding": 2, "is_polar": true, "nearest_neighbours_Å": {"Ta–Se": 2.52, "W–Se": 2.56}, "neighbours": {"Ta1 and Ta2": "6 Se at 2.52 to 2.62 Å, 2 W at 3.25 to 3.37 Å and 4 Ta at 3.42 to 3.55 Å [TaSe₆ trigonal prism]", "Ta3 and Ta4": "6 Se at 2.57 to 2.60 Å and 6 Ta at 3.42 to 3.55 Å [TaSe₆ trigonal prism]", "W": "6 Se (5 at 2.56 and 1 at 2.57 Å), 4 Ta (2 at 3.25 and 2 at 3.37 Å) and 2 W at 3.42 Å [WSe₆ trigonal prism]", "Se1 and Se2": "1 Ta at 2.52 to 2.53 Å and 2 W at 2.56 Å", "Se3, Se4, Se7, Se8, Se9 and Se10": "3 Ta at 2.57 to 2.62 Å", "Se5 and Se6": "1 W at 2.56 to 2.57 Å and 2 Ta at 2.57 Å"}, "lowest_mixture_of_other_formulas": [{"formula": "TaSe2", "space_group": "P6_3/mmc", "share_of_atoms": 0.6, "formation_energy_eV_per_atom": -0.938, "structure_is_from": "the Materials Project"}, {"formula": "TaWSe4", "space_group": "Pm", "share_of_atoms": 0.4, "formation_energy_eV_per_atom": -0.776, "structure_is_from": "our own calculations"}], "energy_above_that_mixture_meV_per_atom": 1}, "notes_on_the_results": {"notes": ["Through their 6 Se, Ta1 and Ta2 each share edges with 4 Ta and 2 W. Through their 6 Se, Ta3 and Ta4 each share edges with 6 Ta. Through its 6 Se, W shares edges with 4 Ta and 2 W.", "The strongest bonds, judged by their lengths, form layers, and the shortest contact between those is Se–Se at 3.66 Å.", "The magnetic order is undecided, since the lowest states are too close to rank with confidence.", "It has no gap, as the valence and conduction bands overlap, by at least 0.56 eV.", "With spin–orbit coupling it has no gap, as the valence and conduction bands, of both spins together, overlap by at least 0.20 eV. Without it there is none, as they overlap by at least 0.20 eV. The two overlaps come from different k-points, so a change in them needn't all be the coupling's."]}, "run_times": {"relaxation_and_ground_state": ["The learned potential PET-MAD, first guess at the structure, which DFT may not use (15 atoms): 9 s on 4 vCPUs (Intel Xeon).", "r²SCAN+rVV10 single point, 25 runs: from 11 s (15 atoms, 120 k-points, light settings) to 2.1 min (30 atoms, 60 k-points, spin-polarised, light settings) on 16 vCPUs (AMD EPYC), summing to 21 min.", "r²SCAN+rVV10 relaxation, 6 runs: from 63 s (15 atoms, 144 k-points, 10 steps) to 3.2 min (30 atoms, 160 k-points, spin-polarised, 5 steps) on 16 vCPUs (AMD EPYC), summing to 11 min.", "r²SCAN+rVV10 single point with band energies, 5 runs (15 atoms, 320 k-points, spin-polarised): from 59 s (bands at 29 k-points) to 2.4 min (bands at 217 k-points) on 16 vCPUs (AMD EPYC), summing to 7.7 min.", "r²SCAN+rVV10 single point with density of states (15 atoms, 60 k-points, 480-point k-mesh for the density of states, spin-polarised): 47 s on 16 vCPUs (AMD EPYC).", "r²SCAN+rVV10+SOC single point with density of states (15 atoms, 60 k-points, 480-point k-mesh for the density of states): 2.7 min on 16 vCPUs (AMD EPYC).", "r²SCAN+rVV10+SOC single point with band energies (15 atoms, 60 k-points, bands at 17 k-points): 66 s on 16 vCPUs (AMD EPYC).", "Together these used 12 vCPU-hours."]}}